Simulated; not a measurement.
{"formula": "Tl2Ag2HfSe4", "space_group": "C2/m", "property": "Bader charges", "method": {"name": "r²SCAN+rVV10, with Bader's analysis of the density", "program": "our DFT code", "known_error": "In our tests on over 100 crystals, our DFT code's and VASP's mean charges of an element differed by 0.01 e in the median, and by about 0.3 e at most, in perchlorates, where our DFT code's match a calculation with all the electrons."}, "notes": ["Sites are numbered by element in the order of the structure's list, and are given only where an element's atoms differ by 0.05 e or more.", "A Bader charge is not an oxidation state: in a salt it's usually smaller, and in an alloy it also counts how the atoms share the space.", "Our own script averages the atoms' charges, and gives any maximum of the density on a bond between two like atoms of a non-metal or metalloid to those atoms.", "The values leave out spin–orbit coupling.", "The remaining notes are on the crystal's structure and ground state.", "r²SCAN+rVV10 puts Cu's and Ag's filled d levels too high, so such a compound's gap is typically 0.6 to 1.1 eV too narrow, and can close."], "values": {"mean_charges_e": {"Tl": 0.57, "Ag": 0.23, "Hf": 2.1, "Se": -0.93}, "charges_of_unlike_sites_e": {"Se1": -0.85, "Se2": -1.0}, "mean_basin_volumes_Å3": {"Tl": 29.1, "Ag": 18.3, "Hf": 13.7, "Se": 28.5}}, "structure": {"cell": {"a": 15.332, "b": 3.984, "c": 7.837, "beta": 111.56}, "sites": [["Tl", "4i", 0.1404, 0, 0.5806], ["Ag", "4i", 0.319, 0, 0.0352], ["Hf", "2a", 0, 0, 0], ["Se", "4i", 0.1876, 0, 0.2025], ["Se", "4i", 0.4963, 0, 0.2341]], "relaxed_in": "r²SCAN+rVV10", "starting_structure": "a calculated one from the Alexandria database"}, "ground_state": {"method": "r²SCAN+rVV10", "program": "our DFT code", "energy_above_hull_meV_per_atom": 22, "magnetic_order": "none"}, "run_times": {"this_property": ["Our DFT code, r²SCAN+rVV10 single point with Bader charges (9 atoms, 200 k-points): 18 s on 16 vCPUs (Intel Xeon)."]}}